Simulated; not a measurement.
{"material": "amorphous Ta₇₄Si₁₈Ge₈ oxide", "family": "optical oxide films and glasses", "design": {"base": "Ta", "second": "Ge", "second_percent": 8, "third": "Si", "third_percent": 18, "fourth": null, "fourth_percent": 0}, "nominal_atomic_percent": {"Ge": 2.37, "O": 70.33, "Si": 5.34, "Ta": 21.96}, "method": "One cell of this glass, which learned potentials quenched from the melt and DFT then relaxed. One cell's values scatter about the glass's. Springs kept the hot anions from pairing. So fast a quench leaves more disorder than a real glass has, and the composition may really crystallise or unmix. VASP then calculated the cells in r²SCAN+rVV10 at one k-point, without spin. A learned potential proposes how the ions follow a strain or a field, and directions in which it slides are pinned. That can leave one cell's modulus a fifth too high. The moduli are Voigt's averages, an upper bound. Neighbours are counted within 1.32 times the cation's usual distance to its three nearest anions, and their means are over the cations. The mean bond length averages each kind of bond's median. The formation energy is from the elements' crystals and molecules, with no correction. The electrons' responses are plain r²SCAN's. The spectrum is of independent electrons on a finer mesh, with the empty bands raised by HSE06's shift. Tauc's line is fitted where α is 30,000 to 200,000 per cm, and no gap is given where it ends well below the cells' lowest transitions. The index is at 633 nm, from ε∞ in a finite field, with that spectrum's dispersion.", "check_against_measurements": {"summary": "Against measurements on dense films and bulk glasses of oxides and oxynitrides, this method's mean error, and its root-mean-square error in a change, were: density 1% low and 5% (45 cases); Young's modulus 18% low and 21% (29 cases); index 1% high and 3% (34 cases); dielectric constant κ 3% low and 37% (76 cases); Tauc gap 13% low and 23% (31 cases, and 1 with no value). Over amorphous materials of all sorts, they were 1% high and 2% for 50 bond lengths, and 1% high and 13% for 53 coordination numbers. No formation energy or thermal conductivity was compared.", "properties": {"density": {"bar": "met", "least_change_taken_as_resolved": "12%"}, "Young's modulus": {"bar": "missed, with an error in a change of 21% (23% among films), against a bar of 11% and 64% for predicting no change", "least_change_taken_as_resolved": "26%"}, "refractive index": {"bar": "missed, with an error in a change of 4.1% among films, against a bar of 3.5% and 19% for predicting no change", "least_change_taken_as_resolved": "7%"}, "dielectric constant κ": {"bar": "missed, with an error in a change of 37% (45% among films), against a bar of 15% and 90% for predicting no change", "least_change_taken_as_resolved": "57%"}, "Tauc gap": {"bar": "missed, with an error in a change of 23%, against a bar of 9% and 39% for predicting no change", "least_change_taken_as_resolved": "26%"}, "mean bond length": {"bar": "missed, with an error in a change of 2.7% among films, against a bar of 2% and 22% for predicting no change", "least_change_taken_as_resolved": "4%"}, "mean coordination number": {"bar": "missed, with an error in a change of 13% (15% among films), against a bar of 10% and 69% for predicting no change", "least_change_taken_as_resolved": "17%"}}}, "atoms_in_the_cell": {"Ge": 2, "O": 69, "Si": 5, "Ta": 22}, "density_g_per_cm3": 6.376, "youngs_modulus_gpa": 91.938, "mean_coordination": 5.103, "mean_bond_length_angstrom": 1.889, "formation_energy_ev_per_atom": -2.925, "bulk_modulus_gpa": 67.311, "shear_modulus_gpa": 36.129, "failures": [], "structure_from_the_learned_potential": {"cubic_cell_side_angstrom": 11.186, "positions_angstrom": {"Ge": [[5.376, 6.31, 7.447], [5.393, 6.564, 3.198]], "O": [[5.069, 5.985, 0.202], [9.487, 4.808, 5.884], [4.521, 5.055, 3.049], [9.953, 2.285, 6.737], [0.998, 3.868, 6.375], [1.137, 0.912, 8.051], [6.978, 1.272, 8.598], [4.427, 10.336, 3.98], [1.65, 10.731, 10.76], [7.518, 8.908, 4.078], [4.765, 2.228, 7.548], [6.553, 8.991, 1.615], [10.76, 6.154, 10.633], [2.794, 7.226, 9.818], [0.201, 5.962, 4.393], [5.66, 3.933, 9.657], [2.16, 9.415, 5.004], [0.692, 0.658, 5.096], [3.352, 0.357, 6.07], [9.004, 8.288, 2.011], [8.528, 3.953, 3.415], [8.108, 6.509, 0.293], [5.623, 1.252, 5.143], [3.846, 3.199, 4.749], [8.34, 9.051, 6.78], [2.313, 6.295, 1.102], [7.043, 4.285, 0.858], [6.073, 6.487, 9.029], [9.878, 1.666, 2.116], [4.468, 8.967, 11.113], [1.422, 6.714, 6.88], [0.852, 1.946, 0.208], [6.704, 10.125, 10.482], [9.223, 10.453, 8.824], [6.659, 6.936, 6.409], [2.565, 9.401, 1.985], [7.053, 1.749, 2.299], [5.626, 10.033, 6.255], [10.165, 6.039, 2.005], [4.968, 7.709, 4.505], [10.274, 2.489, 9.439], [8.697, 1.315, 4.361], [11.098, 9.794, 6.712], [10.435, 9.453, 0.081], [10.901, 4.737, 8.231], [9.984, 6.934, 7.319], [2.494, 9.667, 7.76], [10.798, 2.984, 4.208], [4.414, 7.646, 2.164], [5.057, 4.764, 6.726], [7.064, 6.249, 2.894], [2.091, 1.981, 2.987], [2.155, 7.259, 3.578], [3.997, 7.353, 7.383], [0.46, 7.915, 1.47], [5.203, 11.173, 1.307], [0.326, 10.952, 2.395], [0.473, 8.338, 8.792], [3.763, 1.369, 9.961], [4.549, 2.521, 1.783], [9.199, 7.839, 9.594], [6.276, 1.658, 11.006], [7.175, 3.278, 5.766], [9.577, 3.947, 0.696], [8.855, 0.961, 11.102], [8.245, 4.921, 9.309], [8.361, 10.739, 2.402], [1.796, 4.492, 2.7], [1.704, 3.045, 9.166]], "Si": [[5.761, 1.515, 1.362], [8.456, 1.104, 2.794], [4.744, 11.122, 5.363], [5.666, 9.815, 0.553], [7.855, 9.233, 2.529]], "Ta": [[3.708, 7.194, 0.301], [0.239, 2.843, 7.838], [9.041, 3.09, 5.215], [9.885, 7.645, 0.446], [6.853, 8.677, 5.792], [10.035, 8.871, 7.934], [6.759, 5.442, 10.524], [9.741, 5.984, 9.084], [7.915, 0.143, 9.755], [0.39, 1.485, 3.465], [0.951, 6.219, 2.585], [3.403, 3.507, 2.979], [10.18, 2.345, 0.13], [5.336, 3.015, 5.961], [8.399, 5.082, 1.996], [0.886, 9.834, 1.069], [3.357, 8.764, 3.596], [0.058, 5.54, 6.182], [5.404, 2.182, 9.346], [2.275, 7.849, 8.124], [1.895, 1.281, 9.843], [1.65, 10.663, 6.31]]}}, "structure_relaxed_by_dft": {"cubic_cell_side_angstrom": 11.183, "positions_angstrom": {"Ge": [[5.353, 6.316, 7.435], [5.39, 6.563, 3.208]], "O": [[5.076, 5.985, 0.207], [9.475, 4.819, 5.881], [4.525, 5.051, 3.079], [9.932, 2.289, 6.74], [1.009, 3.862, 6.369], [1.144, 0.917, 8.021], [6.989, 1.276, 8.582], [4.419, 10.343, 3.975], [1.63, 10.732, 10.745], [7.527, 8.913, 4.087], [4.756, 2.233, 7.54], [6.554, 8.978, 1.632], [10.759, 6.144, 10.628], [2.801, 7.226, 9.819], [0.197, 5.975, 4.398], [5.672, 3.934, 9.647], [2.157, 9.422, 5.008], [0.692, 0.676, 5.106], [3.356, 0.365, 6.08], [9.008, 8.26, 2.022], [8.522, 3.948, 3.415], [8.105, 6.502, 0.296], [5.627, 1.261, 5.135], [3.814, 3.185, 4.751], [8.32, 9.035, 6.8], [2.311, 6.29, 1.106], [7.033, 4.274, 0.852], [6.046, 6.485, 9.023], [9.886, 1.671, 2.115], [4.48, 8.971, 11.11], [1.43, 6.697, 6.892], [0.881, 1.96, 0.218], [6.732, 10.116, 10.495], [9.24, 10.46, 8.827], [6.654, 6.921, 6.405], [2.572, 9.375, 1.963], [7.067, 1.75, 2.3], [5.615, 10.033, 6.263], [10.164, 6.025, 1.998], [4.973, 7.725, 4.514], [10.284, 2.474, 9.433], [8.723, 1.311, 4.361], [11.09, 9.791, 6.713], [10.414, 9.455, 0.095], [10.888, 4.719, 8.209], [9.983, 6.935, 7.299], [2.476, 9.679, 7.78], [10.798, 3.004, 4.206], [4.408, 7.641, 2.173], [5.01, 4.77, 6.725], [7.062, 6.246, 2.897], [2.089, 1.983, 2.983], [2.165, 7.248, 3.583], [4.001, 7.395, 7.363], [0.46, 7.908, 1.469], [5.22, 11.172, 1.315], [0.334, 10.943, 2.405], [0.459, 8.319, 8.795], [3.77, 1.364, 9.963], [4.564, 2.522, 1.783], [9.19, 7.836, 9.595], [6.296, 1.657, 10.995], [7.165, 3.297, 5.761], [9.569, 3.944, 0.703], [8.876, 0.96, 11.115], [8.239, 4.922, 9.296], [8.373, 10.729, 2.401], [1.789, 4.495, 2.708], [1.703, 3.044, 9.162]], "Si": [[5.776, 1.519, 1.358], [8.468, 1.097, 2.792], [4.745, 11.125, 5.362], [5.681, 9.813, 0.559], [7.866, 9.223, 2.536]], "Ta": [[3.711, 7.202, 0.314], [0.25, 2.824, 7.815], [9.03, 3.101, 5.215], [9.879, 7.629, 0.44], [6.831, 8.671, 5.788], [10.015, 8.879, 7.926], [6.746, 5.433, 10.508], [9.743, 5.981, 9.065], [7.927, 0.157, 9.762], [0.378, 1.495, 3.468], [0.948, 6.217, 2.587], [3.399, 3.5, 2.974], [10.198, 2.348, 0.128], [5.323, 3.023, 5.949], [8.389, 5.077, 1.987], [0.883, 9.83, 1.068], [3.351, 8.767, 3.601], [0.058, 5.542, 6.186], [5.414, 2.174, 9.329], [2.269, 7.853, 8.132], [1.902, 1.281, 9.835], [1.648, 10.677, 6.318]]}}, "run_times": ["melt and quench on the learned potential PET-MAD-S 1.6, 6 runs (98 to 101 atoms): 3,898 to 4,837 s each on 4 vCPUs (Intel Xeon).", "r²SCAN+rVV10 relaxation in VASP, 6 runs (98 to 101 atoms): 485 to 3,050 s each on 16 vCPUs (AMD EPYC, Intel Xeon).", "r²SCAN response to a field in VASP, 4 runs (98 to 101 atoms): 1,373 to 2,951 s each on 16 vCPUs (AMD EPYC, Intel Xeon).", "r²SCAN+rVV10 force constants in VASP, 4 runs (98 to 101 atoms): 899 to 1,540 s each on 16 vCPUs (AMD EPYC, Intel Xeon).", "r²SCAN+rVV10 elastic constants in VASP, 6 runs (98 to 101 atoms): 1,493 to 2,373 s each on 16 vCPUs (AMD EPYC, Intel Xeon).", "HSE06 levels in VASP, 4 runs (98 to 101 atoms): 208 to 309 s each on 16 vCPUs (AMD EPYC, Intel Xeon).", "r²SCAN optical spectrum in VASP, 4 runs (98 to 101 atoms): 509 to 730 s each on 16 vCPUs (AMD EPYC, Intel Xeon)."]}